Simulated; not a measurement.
{"film": "amorphous In–W oxide (In:W = 5:1)", "defect": "one added H", "series": "Added H atoms in amorphous In–W oxide (In:W = 5:1), from site to site", "method": "Plane-wave PAW DFT in our DFT code, at the one k-point (¼, ¼, ¼) and at the film's own fixed lattice. r²SCAN found the structures, with the middle of a smooth cutoff at 330 eV in the searches and then at 540 eV. HSE06, DD-PBE0 and HISS are single points at those structures, at 510 eV. DD-PBE0 has 1/ε∞ = 0.258 of exact exchange, by the film's calculated ε∞, and HISS is a double range-separated hybrid. An even number of electrons was relaxed without spin, and then tested for a lower magnetic state in r²SCAN, but in the hybrids' single points only at saddles with a narrow gap, and where W has about a fifth or more of r²SCAN's highest filled level. \"HSE06, relaxed\" is no single point, but has each structure converged again in HSE06. At each charge DFT relaxed starting structures about the site, and for a full shell that stayed there a learned potential proposed more. The lowest form at the site was taken, which needn't be the lowest in the cell. Where hops were searched, it then settled, step by step, into any lower minimum that it reaches with its electrons kept, either over less than 0.2 eV or, if that minimum is no hop away, by a way no higher than its lowest hop. Values are for the settled form unless they say otherwise. No search was made for single electrons on one or two W ions, which r²SCAN may not hold. H was searched throughout one sphere, of radius 3.5 Å about an O, so its forms lie at different places. At +1 it's a hydroxyl. At −1 it was searched as H⁻ on metal, and separately as a hydroxyl beside two electrons that metals trap within 4.2 Å of the H, and a level takes the lower of those in each method unless it says otherwise. That second search mostly began by drawing two metals together as the O between them made way, or by making room for a lone pair on any Sn, Sb or Ge. It had no learned potential, hops or settling, so how fast its form arises is unknown, and charge 0 wasn't started from it. A formation energy has the Fermi level at the conduction edge, counts O from ½O₂ and H from ½H₂ at rest, and has Kumagai and Oba's correction for a charge's images. A level (q/q′) is the Fermi level at which those charges tie. Levels are counted from the same method's conduction edge in the perfect cell, with its atoms at rest, so a negative one is in the gap and a positive one in the band. That edge is at Γ, from a 2×2×2 mesh. Electrons that spread over more than a quarter of the atoms are the band's, and give no value. Atoms' shares and charges, lengths and harmonic wavenumbers are r²SCAN's. A free energy adds the ideal gas and three modes for each atom that comes or goes, and no other change in the film's vibrations or edges. To see whether the glass itself had relaxed, each full shell's form was undone, with any missing O put back in the best of up to 25 holes. A form one hop away wasn't, and may include such a gain. It's the end of one of the lowest few hops, and others may end lower. A metal counts as bonded to O and to H within 2.65 and 2.45 Å for In and 2.55 and 2.25 Å for W. A bond to O is broken or made if it passes that by 0.15 Å on both sides. Coordinates are in Å from the O, the vacant site, the H or the middle of two H.", "film's_making": "The film is modelled by 6 cubic and periodic cells of 165 atoms, with no surface and no hydrogen of their own. They're fully oxidised (In at +3, W at +6), so no cation dopes them, and they have no carriers. A learned potential cooled each from a melt, at 30 K/ps from 1,900 to 700 K, at no pressure. Its cations began mixed at random, and cells so small can't show whether they would separate. r²SCAN relaxed the cells to zero pressure, though a cube keeps a shear stress, mostly of 1 to 2 GPa, and aged them: it put a vacancy (neutral, and +2) or a proton at each O, or a hydride beside each metal atom, relaxed, undid that and relaxed again, and kept forms that were over 0.04 eV lower with no O–O or metal–metal bond. A wider search can still find lower ones. A sputtered or ALD film isn't made so, and its structure may differ.", "known_errors": "A random sample of defects was repeated, across some tens of amorphous oxides of In or Sn with various other cations. At the same structures, 34 r²SCAN levels differed in VASP by 0.03 eV, and 70 formation energies by 0.05 (root mean squares; 2 and 4% of the gap). From each method's conduction edge, 136 levels lay on average 0.53 eV higher in r²SCAN than in the RPA with G₀W₀'s edge, and 0.38 higher in HSE06 (20 and 14% of G₀W₀'s gap). DD-PBE0's and HISS's differed from the RPA's by 2 and 4% of it (root mean squares), though their gaps are 19 and 23% wider. None of those was a one-electron level, or that of a hydroxyl's own search. At 16 sites in ten oxides with other cations than In, Ga and Zn, about 50% more starts were added to r²SCAN's search for a hydroxyl at −1. Fourteen kept their energy within 0.05 eV. One came out 0.09 eV higher, and one 0.74 lower, which lowers its level by about a third of r²SCAN's gap. The following tests are of the same methods in amorphous In–Ga–Zn oxides. At 34 sites r²SCAN's search was repeated with twice the effort and another seed. Of their 60 forms, 49 kept their energy within 0.05 eV. Seven came out lower, by up to 0.4 eV (about 30% of r²SCAN's gap), and four higher, by up to 0.75. Forms in five compositions were relaxed again in cells eight times as large, in r²SCAN at the lower cutoff and with no new search. Some bare vacancies then gave their electrons to the band, and fell by 0.4 to 1.5 eV (30% of r²SCAN's gap or more), so the small cell can hold forms that a film wouldn't. They were all three neutral ones whose filled level lay within 0.3 eV of the conduction edge, three of 13 from there to 0.7, and seven of nine at +1 within 0.6, but none of 13 deeper forms. With electrons kept at the defect, 39 levels moved by 0.05 eV (root mean square; 4% of that gap), and 81 formation energies by 0.06, but 20 others, in which more than five atoms move over 0.5 Å, by 0.18 (15%). Those tests were made before the hydroxyl was searched at −1. With about twice the starts its energy stayed within 0.05 eV at 17 of 24 sites, fell at six, by up to 0.3 eV (about 25% of r²SCAN's gap), and rose at one, by 0.4. A site then also starts from the whole cell's other minima, which lowered about one in eight, by a median of 0.3 eV and up to 1.2. Others may be missed by as much. In cells eight times as large, 20 forms with two electrons trapped beside one H were relaxed again too. Five of the nine whose filled level lay over r²SCAN's conduction edge or within 0.3 eV of it gave them to the band, but none of 11 deeper ones. With their electrons kept, their levels moved by 0.05 eV (root mean square; 3% of r²SCAN's gap). With the hydroxyl, 13 r²SCAN levels differed in VASP by 0.02 eV (2% of the gap), and 11 lay on average 0.57 eV over the RPA's, HSE06's 0.36 over, DD-PBE0's 0.04 under and HISS's 0.06 over (19, 12, 1 and 2% of G₀W₀'s gap). The correction for images puts its whole charge at the H, which by a model of two point charges lowers its level by about 0.02 eV.", "lab_check": "Nothing that this method gives for defects in this film has been checked against measurements. Against six measured amorphous oxides with Sn or Mg, HSE06's gaps were on average 31% too narrow, and HISS's and DD-PBE0's 12 and 15% off (root mean squares). What follows is of the same method in oxides of In, Ga and Zn alone. We found no measured thermodynamic level or formation energy of this defect in an amorphous film, so those and their trends with composition are unchecked. r²SCAN and HSE06 make H a shallow donor in crystalline ZnO, In₂O₃ and β-Ga₂O₃, as H or muonium is observed to be, while DD-PBE0 and HISS put its (+1/−1) level 0.3 eV under β-Ga₂O₃'s conduction edge. In dense amorphous InGaZnO₄ each method makes the lowest H⁺ stabler than the lowest H⁻ up to the conduction edge, in all eight cells, and in HSE06 no neutral atom was stable at any of 58 sites, as measured carriers and muons imply. A hydroxyl beside two trapped electrons, which was searched after that check, is stabler than the cell's lowest H⁺ at the edge in one of them in DD-PBE0 and HISS, and in none in r²SCAN or HSE06. With no bar set, H⁻'s filled level there (at the 50 or so sites where it stood out from the valence band) was on average 27% shallower in HSE06 than a measured state that grows with H but may be OH's, and 3 to 6% deeper in HISS and DD-PBE0. Five of hydrogen's harmonic wavenumbers in crystalline ZnO and In₂O₃ were 5.3% from measured ones in r²SCAN (root mean square, with the stretches' anharmonicity taken out), which just misses our bar of 5%. HSE06's gap of amorphous InGaZnO₄ is 21% under measured ones, and DD-PBE0's and HISS's are 8 to 9% over.", "cell": {"atoms": "In50 W10 O105", "side_Å": 13.17, "film's_density_g/cm³": 6.73}, "site": "cell 5, site 138, an O that was chosen at random, apart from its cell's others", "cell's_gap_eV": {"r²SCAN": 1.72, "HSE06": 2.72, "DD-PBE0": 3.5, "HISS": 3.62, "HSE06, relaxed": 2.77}, "calculated_static_permittivity_in_the_correction": 15.1, "charges": [{"charge": "+1", "starting_structures": "57, of which 16 went to another place or bonding", "hydrogen_is": "a hydroxyl", "hydrogen": [{"nearest_O_Å": 0.975, "next_O_Å": 1.98, "between_those_O_Å": 2.9, "nearest_O's_metals": "In at 2.14 Å (6 O), In at 2.27 Å (6 O), In at 2.30 Å (6 O)", "Bader_charge_e": 0.61}], "from_the_chosen_site_Å": 3.41, "film's_change": {"furthest_move": "In by 0.17 Å"}, "atoms_within_3.5_Å_xyz": "H 0.00 0.00 0.00; O 0.33 -0.64 -0.66; O -0.38 0.72 1.80; O -0.95 2.09 -1.10; In 2.00 -1.69 0.20; O 1.85 1.58 -1.31; O -2.15 -1.79 0.20; In -1.34 -1.22 2.14; In -1.42 2.28 0.96; In 0.99 0.13 -2.68; In -1.21 -2.06 -1.60; O 0.59 -2.19 1.86; O -2.65 -0.10 -2.15", "H's_wavenumbers_cm⁻¹": [3544, 882, 818], "formation_energy_eV": {"r²SCAN": -0.83, "HSE06": -0.68, "DD-PBE0": -0.34, "HISS": -0.41, "HSE06, relaxed": -0.65}, "of_which_the_images'_correction_in_r²SCAN_eV": 0.11, "to_add_for_a_free_energy_eV": {"for its H, against 0.05 bar of H₂": {"100 °C": 0.44}}}, {"charge": "0", "searched_without": "any start from the hydroxyl beside trapped electrons, which with one electron may be a form too, and the lowest", "starting_structures": "2, of which 1 trapped their charge elsewhere in the film and 1 gave electrons to the conduction band", "no_form": "r²SCAN found none here, and the hybrids weren't tried."}, {"charge": "−1", "searched_as": "H⁻ on metal", "starting_structures": "43, of which 13 went to another place or bonding and 11 gave electrons to the conduction band", "hydrogen_is": "H on metal", "hydrogen": [{"nearest_O_Å": 2.497, "its_metals": "In at 1.69 Å (3 O)", "Bader_charge_e": -0.27}], "from_the_chosen_site_Å": 3.29, "film's_change": {"furthest_move": "O by 1.08 Å", "move_over_0.5_Å": "4 O", "bonds_broken": "3 In–O", "bonds_made": "2 In–O"}, "atoms_within_3.5_Å_xyz": "H 0.00 0.00 0.00; In -0.30 1.17 1.18; O 1.92 0.31 -1.56; O -1.10 1.38 -1.90; In -1.64 -0.70 -1.88; O 0.10 -2.69 -0.42; O 0.93 -1.62 2.00; O 2.45 0.80 1.22; O -2.06 0.39 2.19; O -2.68 -1.56 -0.35; O 2.76 -1.71 0.06; W 1.33 -2.88 0.78; W 3.26 0.42 -0.37; In 0.63 1.16 -3.04; O -1.07 3.11 0.43; O -0.15 -0.84 -3.36", "H's_wavenumbers_cm⁻¹": [1854, 634, 502], "formation_energy_eV": {"r²SCAN": 0.89, "HSE06": 0.67, "DD-PBE0": 0.3, "HISS": 0.23, "HSE06, relaxed": 0.63}, "of_which_the_images'_correction_in_r²SCAN_eV": 0.09, "a_lower_form_one_hop_away": {"hop": "from H on metal to a hydroxyl", "barrier_in_r²SCAN_eV": 0.32, "formation_energy_eV": {"r²SCAN": 0.34, "HSE06": 0.06, "DD-PBE0": -0.28, "HISS": -0.2, "HSE06, relaxed": 0.03}}, "to_add_for_a_free_energy_eV": {"for its H, against 0.05 bar of H₂": {"100 °C": 0.3}}}, {"charge": "−1", "searched_as": "a hydroxyl beside two trapped electrons", "starting_structures": "93, of which 21 went to another place or bonding, 35 gave electrons to the conduction band and 6 trapped their charge elsewhere in the film", "hydrogen_is": "a hydroxyl", "hydrogen": [{"nearest_O_Å": 0.977, "next_O_Å": 1.96, "between_those_O_Å": 2.94, "nearest_O's_metals": "In at 2.14 Å (5 O), In at 2.18 Å (4 O), In at 2.36 Å (7 O)", "Bader_charge_e": 0.61}], "trapped_electrons": {"of_the_highest_filled_level": "In with 4 O has 24% (and gains 0.56 e), In with 4 O has 19% (and gains 0.55 e)", "closest_of_those_metals": "In–In at 2.85 Å, against 3.72 in the perfect film"}, "from_the_chosen_site_Å": 2.07, "film's_change": {"furthest_move": "O by 1.82 Å", "move_over_0.5_Å": "1 O and 1 In", "bonds_broken": "3 In–O", "bonds_made": "1 In–O"}, "atoms_within_3.5_Å_xyz": "H 0.00 0.00 0.00; O -0.03 0.25 0.94; O -0.10 -0.49 -1.90; O -2.34 -0.21 -0.47; O 0.46 -2.38 0.41; In -2.01 -0.12 1.67; O 1.66 1.88 -0.95; In 1.08 2.10 1.27; In 1.29 -1.34 2.09; O -1.04 2.18 -1.40; W -1.77 -1.55 -1.58; W 0.44 1.86 -2.40; O 2.83 -1.07 -0.56; In 1.39 -2.41 -1.41; O 2.36 0.60 2.09; O -0.94 -1.69 2.69", "H's_wavenumbers_cm⁻¹": [3512, 980, 743], "trapped_electrons'_Kohn–Sham_level_eV": {"r²SCAN": -1.24, "HSE06": -1.85, "DD-PBE0": -2.59, "HISS": -2.4, "HSE06, relaxed": -1.86}, "formation_energy_eV": {"r²SCAN": 0.43, "HSE06": 0.3, "DD-PBE0": -0.05, "HISS": 0.15, "HSE06, relaxed": 0.24}, "of_which_the_images'_correction_in_r²SCAN_eV": 0.07, "to_add_for_a_free_energy_eV": {"for its H, against 0.05 bar of H₂": {"100 °C": 0.44}}, "relaxed_at_+1,_in_r²SCAN_at_the_lower_cutoff": {"over_the_form_given_at_+1_eV": 0.64, "film's_furthest_atom_from_its_first_place_Å": 1.07}}], "level_(+1/−1)_from_the_conduction_edge_eV": {"r²SCAN": 0.63, "HSE06": 0.49, "DD-PBE0": 0.15, "HISS": 0.28, "HSE06, relaxed": 0.45}, "that_level_with_each_form_at_−1_eV": {"searched as H⁻ on metal": {"r²SCAN": 0.86, "HSE06": 0.68, "DD-PBE0": 0.32, "HISS": 0.32, "HSE06, relaxed": 0.64}, "searched as a hydroxyl beside two trapped electrons": {"r²SCAN": 0.63, "HSE06": 0.49, "DD-PBE0": 0.15, "HISS": 0.28, "HSE06, relaxed": 0.45}}, "that_level_with_the_lower_forms_one_hop_away_eV": {"r²SCAN": 0.58, "HSE06": 0.37, "DD-PBE0": 0.03, "HISS": 0.11, "HSE06, relaxed": 0.34}, "stable_charge_at_the_conduction_edge,_before_any_hop": {"r²SCAN": "+1", "HSE06": "+1", "DD-PBE0": "+1", "HISS": "+1", "HSE06, relaxed": "+1"}, "those_methods_agree_on_it": true, "note_on_the_runs": "A run of rough relaxations has up to four, with the time of all and the steps of the longest.", "run_times": ["rough r²SCAN relaxations of a search, in our DFT code, 59 runs (165 to 166 atoms): 102 to 3,527 s each on 4 vCPUs (AMD EPYC, AMD EPYC 9755, Intel Xeon).", "relaxations with a learned potential, and not DFT, 2 runs (166 atoms): 7 to 8 s each on one shared H100.", "r²SCAN relaxation and single point, in our DFT code, 4 runs (165 to 166 atoms): 226 to 316 s each on 8 vCPUs (AMD EPYC, Intel Xeon).", "single points in HSE06, DD-PBE0, HISS, with the search for lower states, in our DFT code, 4 runs (165 to 166 atoms): 44 to 55 s each on one H100.", "HSE06 relaxation and single point, in our DFT code, 4 runs (165 to 166 atoms): 26 to 28 s each on one H100.", "r²SCAN force constants by finite differences, in our DFT code, 3 runs (166 atoms): 249 to 474 s each on 8 vCPUs (AMD EPYC).", "the molecule H₂ in each method, in our DFT code (2 atoms): 44 s on one H200.", "single points in r²SCAN, HSE06, DD-PBE0, HISS, with the search for lower states, in our DFT code (165 atoms): 135 s on one H100.", "single points in HSE06, with the search for lower states, in our DFT code (165 atoms): 40 s on one H100."]}